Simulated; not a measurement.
{"material": "amorphous Hf₉₃La₇ oxynitride with 35% N", "nominal_atomic_percent": {"Hf": 34.8, "La": 2.62, "N": 21.9, "O": 40.68}, "how_its_cells_were_made": "The learned potential PET-MAD-S 1.6 cooled 6 melts of about 102 atoms (starting temperature 4300 to 4500 K) at 95 to 300 K/ps, with its pressure corrected to DFT's, to 45% of their starting temperature, and then to 300 K in a few ps. VASP, in r²SCAN+rVV10 without spin, then relaxed each glass's atoms and volume at 0 K. Springs kept the hot anions from pairing. So fast a quench leaves more disorder than a real glass has, and the composition may really crystallise or unmix.", "cell": "Number 1 of 6. One cell's values scatter about the glass's.", "atoms_in_the_cell": {"Hf": 36, "La": 3, "N": 23, "O": 42}, "structure": {"method": "A learned potential's quench, last relaxed in r²SCAN+rVV10 by our DFT code.", "cubic_cell_side_angstrom": 10.939, "positions_angstrom": {"Hf": [[3.38, 0.36, 6.75], [6.31, 1.31, 5.52], [8.41, 0.17, 10.35], [7.38, 8.27, 1.35], [9.12, 0.89, 6.67], [0.65, 9.59, 6.01], [6.69, 6.47, 4.26], [9.89, 8.72, 9.01], [2.74, 2.94, 9.44], [7.41, 6.33, 9.46], [4.71, 5.26, 1.06], [3.5, 5.84, 4.26], [1.38, 3.81, 2.98], [4.11, 8.44, 1.4], [2.49, 9.23, 9.08], [1.28, 2.65, 6.06], [10.69, 9.47, 1.04], [10.26, 2.67, 0.52], [1.38, 6.17, 7.2], [7.56, 2.7, 2.31], [5.9, 10.87, 2.29], [4.11, 3.69, 6.52], [9.61, 4.16, 4.86], [9.32, 5.56, 1.91], [4.49, 3.01, 3.48], [0.65, 7.33, 3.79], [9.15, 7.04, 6.42], [7.1, 4.22, 6.72], [4.91, 0.09, 10.18], [0.25, 0.99, 9.19], [10.86, 0.72, 3.33], [10.15, 4.01, 8.45], [4.31, 5.99, 9.04], [3.49, 8.9, 4.62], [8.58, 9.54, 4.47], [2.49, 0.83, 1.32]], "La": [[6.3, 9.21, 7.42], [1.33, 6.18, 10.92], [6.72, 3.02, 9.9]], "N": [[10.16, 0.02, 5.21], [10.84, 5.35, 3.62], [7.22, 9.51, 2.94], [6.22, 1.64, 3.51], [10.16, 8.18, 5.02], [10.84, 4.71, 6.56], [5.85, 5.19, 10.28], [9.5, 10.62, 8.43], [5.3, 4.68, 4.76], [8.86, 9.18, 0.01], [10.44, 0.5, 0.1], [5.8, 9.44, 0.61], [8.21, 2.63, 5.82], [2.77, 2.29, 7.49], [2.57, 3.99, 5.02], [8.11, 5.52, 5.53], [3.18, 4.76, 2.48], [8.35, 7.73, 8.16], [7.56, 10.71, 5.96], [8.13, 4.65, 8.45], [4.13, 10.29, 8.47], [0.61, 3.08, 9.78], [2.04, 6.84, 5.37]], "O": [[5.6, 6.89, 2.04], [8.54, 3.83, 0.76], [1.7, 0.71, 5.58], [4.18, 9.9, 2.94], [9.79, 10.04, 2.77], [10.92, 7.44, 1.76], [7.22, 1.2, 0.84], [1.23, 10.49, 2.1], [0.14, 2.65, 4.33], [1.28, 10.5, 8.09], [9.07, 2.17, 9.62], [2.21, 1.11, 10.26], [0.68, 8.63, 10.25], [7.5, 7.98, 5.48], [2.84, 4.84, 7.88], [8.36, 6.54, 0.29], [1.48, 9.28, 4.24], [0.07, 5.77, 9.02], [4.61, 2.13, 9.75], [4.32, 1.94, 5.34], [8.14, 6.95, 2.89], [4.87, 10.42, 5.64], [10.69, 2.13, 7.42], [0.14, 7.95, 7.42], [2.63, 7.27, 8.63], [9.39, 1.84, 2.48], [5.71, 7.42, 8.84], [4.89, 7.41, 4.8], [2.69, 9.31, 6.47], [5.73, 3.66, 1.82], [3.24, 4.61, 10.47], [2.9, 7.55, 2.94], [8.28, 4.36, 3.23], [5.35, 5.07, 7.51], [0.13, 4.53, 1.22], [0.89, 2.16, 1.76], [3.12, 9.71, 0.08], [6.69, 0.17, 9.22], [3.68, 6.95, 0.11], [2.86, 2.01, 2.98], [5.88, 2.57, 7.17], [4.47, 0.92, 1.11]]}}, "density": {"method": "The volume that VASP's r²SCAN+rVV10 gave after the learned potential's quench.", "known_error": "It was 4% from the measured density (root mean square) in 45 oxide glasses and dense films.", "g_per_cm3": 9.94}, "thermal_conductivity": {"method": "Calculated by the harmonic theory of Allen and Feldman, in r²SCAN+rVV10 without spin, by our plane-wave PAW DFT code. That relaxed the cell's atoms again at its volume, to 0.003 eV/Å, and found its force constants by perturbation theory, at 500 eV and Γ. They were interpolated to 4×4×4 wavevectors, with the long-ranged forces of the Born charges. A mode's diffusivity sums its couplings to the others by the heat flux, and we gave that sum's delta function a Gaussian's standard deviation of 1.1 meV, which is four spacings of the lower half of the modes. The modes have Bose–Einstein statistics, and the structure is frozen at every temperature. Anharmonicity, the long free paths of sound waves, any electrons' heat and a film's interfaces are left out.", "known_error": "It usually reads low, and it failed its check on films. For about 55 bulk oxide glasses at room temperature, it gave a median 0.8 of the measured value, and 0.65 to 1.1 for eight in ten. About a quarter of those were measured as diffusivities, which we multiplied by our own heat capacities. For 19 oxide and nitride films the median was 0.8 too, but that range was 0.5 to 1.6, and it predicted the changes between one laboratory's films no better than assuming none. In–Zn and In–Ga–Zn oxides read 0.45 to 0.75, and no oxide of Hf or Zr could be checked. Other temperatures are nearly unchecked, and the cold values can be much lower still, as Si₃N₄'s was at 100 K.", "at_300_k_w_per_m_k": 0.85, "along_x_y_and_z_at_300_k_w_per_m_k": [0.904, 0.856, 0.791], "by_temperature_w_per_m_k": {"100 K": 0.428, "150 K": 0.583, "200 K": 0.702, "250 K": 0.788, "300 K": 0.85, "400 K": 0.928, "500 K": 0.971, "600 K": 0.997}}, "dielectric_response": {"method": "Perturbation theory in r²SCAN+rVV10 by our DFT code, on a shifted 2×2×2 mesh, with the ions' part from the harmonic modes at Γ. One soft mode can dominate that part in a cell.", "known_error": "These weren't themselves checked against measurements. In 356 oxide cells both constants were a median 2% above those of a method in VASP, whose static constant erred by about 25% against measured oxides. That one was 1.6 to 1.8 times too high for five of nine films with much La or Zr, and only 0.4 to 0.6 of the four highest measured constants, those of Nb₂O₅, SrTa₂O₆, LaLuO₃ and a bismuth borate.", "electronic_dielectric_constant": 5.63, "static_dielectric_constant": 26.4, "mean_born_charges_e": {"Hf": 4.9, "La": 4.43, "N": -3.31, "O": -2.7}}, "notes_on_the_results": {"remarks": ["2 of the 6 melts showed Bragg peaks at first, and ended amorphous only when cooled again, faster."]}, "run_times": ["r²SCAN+rVV10 relaxation, perturbation theory with a field and Allen–Feldman sums in our DFT code (104 atoms): 978 s on 16 vCPUs (AMD EPYC)."]}